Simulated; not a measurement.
{"series": "Capture at the (0/-1) level of v_Ga in crystalline InGaZnO₄, with Ga and Zn ordered in rows, alone and with a neighbouring defect", "what_changes": "the neighbour", "about": "These values are gathered from the members' own records, and the series may have further members that aren't given here. A pair of members is compared in the methods that have both. The methods disagree on it if two put it in opposite orders, each by more than any stated margin, and it's otherwise too close to tell if one is within that margin. Signs are counted likewise. A percentage is null where the mean size is within the margin. Agreement between methods doesn't show that they're right.", "quantities": [{"quantity": "the level above the valence band, in eV", "methods_and_checks": ["DFT, in supercells of 120 to 224 sites, with the screened hybrid HSE06, r²SCAN with 1/ε∞ of exact exchange (DD-r²SCAN), the middle-range hybrid HISS and plain r²SCAN. Each has its own band edges and its own curves, along the line between the two charges' minima. A small v is a vacancy. HSE06's levels passed their lab check, missing 55 measured ones, mostly in Si, Ge and GaN, by 0.13 eV on average (10% of the gap), while HISS's and r²SCAN's failed it. HSE06's differences within a host missed by 0.14 eV, nearly their own mean size, its only three in oxides were about 0.4 eV too shallow, and no gate oxide or silicon nitride was checked."], "members": [{"member": "v_Ga", "note": "-1 is never the stable charge. Its own record has further notes.", "HSE06": 1.87, "DD-r²SCAN": 2.45, "HISS": 2.43, "r²SCAN": 0.82}, {"member": "v_Ga–v_O", "note": "It lies on site 1 of O's 4 kinds (2 Ga and 2 Zn at a mean 1.99 Å in the crystal). Its own record has further notes.", "HSE06": 1.13, "DD-r²SCAN": 1.78, "HISS": 1.67, "r²SCAN": 0.53}, {"member": "Li_Zn–v_Ga", "note": "Its own record has further notes.", "HSE06": 1.66}, {"member": "Mg_Zn–v_Ga", "note": "-1 is never the stable charge. Its own record has further notes.", "HSE06": 1.9, "DD-r²SCAN": 2.48, "HISS": 2.46, "r²SCAN": 0.85}, {"member": "Al_Ga–v_Ga", "note": "-1 is never the stable charge. Its own record has further notes.", "HSE06": 1.87, "DD-r²SCAN": 2.46, "HISS": 2.45, "r²SCAN": 0.81}, {"member": "Zn_Ga–v_Ga", "note": "Its own record has further notes.", "HSE06": 1.6, "DD-r²SCAN": 2.15, "r²SCAN": 0.75}, {"member": "Sn_Ga–v_Ga", "note": "0 is never the stable charge. -1 is never the stable charge. Its own record has further notes.", "HSE06": 1.09, "DD-r²SCAN": 1.74, "HISS": 1.63}, {"member": "Sn_In–v_Ga", "note": "It lies on site 2 of In's 2 kinds (6 O at a mean 2.19 Å in the crystal). 0 is never the stable charge. Its own record has further notes.", "HSE06": 1.04, "DD-r²SCAN": 1.7, "HISS": 1.6, "r²SCAN": 0.38}, {"member": "Hf_In–v_Ga", "note": "It lies on site 2 of In's 2 kinds (6 O at a mean 2.19 Å in the crystal). 0 is never the stable charge.", "HSE06": 1.11, "DD-r²SCAN": 1.76, "HISS": 1.65}, {"member": "W_In–v_Ga", "note": "It lies on site 2 of In's 2 kinds (6 O at a mean 2.19 Å in the crystal). Its own record has further notes. It's outside the gap in r²SCAN."}]}, {"quantity": "the mean of the two charges' relaxation energies, in eV", "methods_and_checks": ["DFT, in supercells of 120 to 224 sites, with the screened hybrid HSE06, r²SCAN with 1/ε∞ of exact exchange (DD-r²SCAN), the middle-range hybrid HISS and plain r²SCAN. Each has its own band edges and its own curves, along the line between the two charges' minima. A small v is a vacancy. These missed their lab check: 20 in HSE06, mostly in GaN, were too large by 0.17 eV on average (53% of their mean), as an offset and not a factor, though changes within a host were good to 28%."], "members": [{"member": "v_Ga", "note": "-1 is never the stable charge. Its own record has further notes.", "HSE06": 1.46, "DD-r²SCAN": 1.56, "HISS": 1.63, "r²SCAN": 1.02}, {"member": "v_Ga–v_O", "note": "It lies on site 1 of O's 4 kinds (2 Ga and 2 Zn at a mean 1.99 Å in the crystal). Its own record has further notes.", "HSE06": 0.99, "DD-r²SCAN": 1.2, "HISS": 1.31, "r²SCAN": 0.44}, {"member": "Li_Zn–v_Ga", "note": "Its own record has further notes.", "HSE06": 1.58}, {"member": "Mg_Zn–v_Ga", "note": "-1 is never the stable charge. Its own record has further notes.", "HSE06": 1.46, "DD-r²SCAN": 1.56, "HISS": 1.63, "r²SCAN": 1.06}, {"member": "Al_Ga–v_Ga", "note": "-1 is never the stable charge. Its own record has further notes.", "HSE06": 1.49, "DD-r²SCAN": 1.59, "HISS": 1.65, "r²SCAN": 1.02}, {"member": "Zn_Ga–v_Ga", "note": "Its own record has further notes.", "HSE06": 1.54, "DD-r²SCAN": 1.68, "r²SCAN": 1.04}, {"member": "Sn_Ga–v_Ga", "note": "0 is never the stable charge. -1 is never the stable charge. Its own record has further notes.", "HSE06": 0.96, "DD-r²SCAN": 1.2, "HISS": 1.31, "r²SCAN": 0.37}, {"member": "Sn_In–v_Ga", "note": "It lies on site 2 of In's 2 kinds (6 O at a mean 2.19 Å in the crystal). 0 is never the stable charge. Its own record has further notes.", "HSE06": 0.95, "DD-r²SCAN": 1.18, "HISS": 1.29, "r²SCAN": 0.37}, {"member": "Hf_In–v_Ga", "note": "It lies on site 2 of In's 2 kinds (6 O at a mean 2.19 Å in the crystal). 0 is never the stable charge.", "HSE06": 1.01, "DD-r²SCAN": 1.2, "HISS": 1.31, "r²SCAN": 0.44}, {"member": "W_In–v_Ga", "note": "It lies on site 2 of In's 2 kinds (6 O at a mean 2.19 Å in the crystal). Its own record has further notes. HSE06's and r²SCAN's rest on an extended curve.", "HSE06": 1.12, "DD-r²SCAN": 1.19, "HISS": 1.22, "r²SCAN": 0.94}], "agreement": {"margin": 0.03, "all methods": {"on_each_member's_sign": {"agree": 9, "disagree": 0}, "on_each_pair's_order": {"agree": 20, "disagree": 4, "too_close_to_tell": 12}}, "DD-r²SCAN against HSE06": {"on_each_member's_sign": {"agree": 9, "disagree": 0}, "on_each_pair's_order": {"agree": 23, "disagree": 0, "too_close_to_tell": 13}, "mean_difference": 0.153, "mean_absolute_difference_as_percent_of_the_mean_size": 12.6, "mean_absolute_difference_in_changes_between_members_as_percent_of_their_mean_size": 25.8}, "r²SCAN against HSE06": {"on_each_member's_sign": {"agree": 9, "disagree": 0}, "on_each_pair's_order": {"agree": 27, "disagree": 0, "too_close_to_tell": 9}, "mean_difference": -0.476, "mean_absolute_difference_as_percent_of_the_mean_size": 39.0, "mean_absolute_difference_in_changes_between_members_as_percent_of_their_mean_size": 47.2}, "HISS against HSE06": {"on_each_member's_sign": {"agree": 8, "disagree": 0}, "on_each_pair's_order": {"agree": 15, "disagree": 4, "too_close_to_tell": 9}, "mean_difference": 0.239, "mean_absolute_difference_as_percent_of_the_mean_size": 20.2, "mean_absolute_difference_in_changes_between_members_as_percent_of_their_mean_size": 41.4}}}, {"quantity": "the classical barrier to capturing an electron, in eV, where the level is in the gap and the curves give one under 2.5", "methods_and_checks": ["DFT, in supercells of 120 to 224 sites, with the screened hybrid HSE06, r²SCAN with 1/ε∞ of exact exchange (DD-r²SCAN), the middle-range hybrid HISS and plain r²SCAN. Each has its own band edges and its own curves, along the line between the two charges' minima. A small v is a vacancy. These missed their lab check: half of 16 in HSE06 were 0.12 to 2.3 eV where the measured activation energy is under 0.09, so a high one doesn't show that the real capture is slow."], "members": [{"member": "v_Ga", "note": "-1 is never the stable charge. Its own record has further notes.", "HSE06": 0.03, "DD-r²SCAN": 0.0, "HISS": 0.0, "r²SCAN": 0.02}, {"member": "v_Ga–v_O", "note": "It lies on site 1 of O's 4 kinds (2 Ga and 2 Zn at a mean 1.99 Å in the crystal). Its own record has further notes.", "HSE06": 0.09}, {"member": "Li_Zn–v_Ga", "note": "Its own record has further notes."}, {"member": "Mg_Zn–v_Ga", "note": "-1 is never the stable charge. Its own record has further notes.", "HSE06": 0.03, "DD-r²SCAN": 0.0, "HISS": 0.0, "r²SCAN": 0.03}, {"member": "Al_Ga–v_Ga", "note": "-1 is never the stable charge. Its own record has further notes.", "HSE06": 0.03, "DD-r²SCAN": 0.0, "HISS": 0.0, "r²SCAN": 0.02}, {"member": "Zn_Ga–v_Ga", "note": "Its own record has further notes. r²SCAN's rests on an extended curve.", "HSE06": 0.02, "DD-r²SCAN": 0.0, "r²SCAN": 0.01}, {"member": "Sn_Ga–v_Ga", "note": "0 is never the stable charge. -1 is never the stable charge. Its own record has further notes. HSE06's and DD-r²SCAN's rest on an extended curve."}, {"member": "Sn_In–v_Ga", "note": "It lies on site 2 of In's 2 kinds (6 O at a mean 2.19 Å in the crystal). 0 is never the stable charge. Its own record has further notes. HSE06's and DD-r²SCAN's rest on an extended curve."}, {"member": "Hf_In–v_Ga", "note": "It lies on site 2 of In's 2 kinds (6 O at a mean 2.19 Å in the crystal). 0 is never the stable charge. HSE06's, DD-r²SCAN's and r²SCAN's rest on an extended curve."}, {"member": "W_In–v_Ga", "note": "It lies on site 2 of In's 2 kinds (6 O at a mean 2.19 Å in the crystal). Its own record has further notes.", "DD-r²SCAN": 0.04, "HISS": 0.03}]}, {"quantity": "the classical barrier to capturing a hole, in eV, where the level is in the gap and the curves give one under 2.5", "methods_and_checks": ["DFT, in supercells of 120 to 224 sites, with the screened hybrid HSE06, r²SCAN with 1/ε∞ of exact exchange (DD-r²SCAN), the middle-range hybrid HISS and plain r²SCAN. Each has its own band edges and its own curves, along the line between the two charges' minima. A small v is a vacancy. These missed their lab check: half of 16 in HSE06 were 0.12 to 2.3 eV where the measured activation energy is under 0.09, so a high one doesn't show that the real capture is slow."], "members": [{"member": "v_Ga", "note": "-1 is never the stable charge. Its own record has further notes. HSE06's, DD-r²SCAN's, HISS's and r²SCAN's rest on an extended curve.", "HSE06": 0.03, "r²SCAN": 0.0}, {"member": "v_Ga–v_O", "note": "It lies on site 1 of O's 4 kinds (2 Ga and 2 Zn at a mean 1.99 Å in the crystal). Its own record has further notes. HSE06's, DD-r²SCAN's, HISS's and r²SCAN's rest on an extended curve.", "HSE06": 0.03, "HISS": 0.08, "r²SCAN": 0.01}, {"member": "Li_Zn–v_Ga", "note": "Its own record has further notes. HSE06's rests on an extended curve.", "HSE06": 0.04}, {"member": "Mg_Zn–v_Ga", "note": "-1 is never the stable charge. Its own record has further notes. HSE06's, DD-r²SCAN's, HISS's and r²SCAN's rest on an extended curve.", "HSE06": 0.04, "r²SCAN": 0.0}, {"member": "Al_Ga–v_Ga", "note": "-1 is never the stable charge. Its own record has further notes. HSE06's, DD-r²SCAN's, HISS's and r²SCAN's rest on an extended curve.", "HSE06": 0.03, "r²SCAN": 0.0}, {"member": "Zn_Ga–v_Ga", "note": "Its own record has further notes. HSE06's rests on an extended curve.", "HSE06": 0.01, "r²SCAN": 0.0}, {"member": "Sn_Ga–v_Ga", "note": "0 is never the stable charge. -1 is never the stable charge. Its own record has further notes. HSE06's, DD-r²SCAN's and HISS's rest on an extended curve.", "HSE06": 0.04, "HISS": 0.08, "r²SCAN": 0.0}, {"member": "Sn_In–v_Ga", "note": "It lies on site 2 of In's 2 kinds (6 O at a mean 2.19 Å in the crystal). 0 is never the stable charge. Its own record has further notes. HSE06's, HISS's and r²SCAN's rest on an extended curve.", "HSE06": 0.01, "HISS": 0.06, "r²SCAN": 0.0}, {"member": "Hf_In–v_Ga", "note": "It lies on site 2 of In's 2 kinds (6 O at a mean 2.19 Å in the crystal). 0 is never the stable charge. HSE06's, DD-r²SCAN's and HISS's rest on an extended curve.", "HSE06": 0.04, "HISS": 0.08, "r²SCAN": 0.0}, {"member": "W_In–v_Ga", "note": "It lies on site 2 of In's 2 kinds (6 O at a mean 2.19 Å in the crystal). Its own record has further notes."}]}]}